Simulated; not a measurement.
{"step": "Al(C2H5)3I* + TiI3* → Al(C2H5)2I* + Ti(C2H5)I3*", "face": "γ-TiAl(110)", "about": "Part of a network of reactions for the thermal atomic layer deposition of TiAl on itself. The slab was cut from the crystal at rev-vdW-DF2's lattice (a = 2.808, c = 4.064 Å), and is 8.4 Å thick, with its lowest 57% of atoms held and Al outermost. Its indices are those of the usual four-atom cell, whose a is √2 times that one. In rev-vdW-DF2 it had the lowest surface energy, by only 1 to 3%, of 8 endings of 5 low-index faces that aren't polar, each in its smallest cell, at chemical potentials midway between those of the film's equilibria with its two neighbouring solids. In rev-vdW-DF2's tests of this slab with Cl, CO and an adatom, a finer k-mesh than the energies' moved an energy of adsorption by up to 0.02 eV (1.3%), a wider cell (where the site was the same) by 0.02 eV (1.4%), and more held layers by 0.09 eV (6.0%), where the percentages are of those energies' mean size. The film is taken to be this form of the crystal, though it may grow in another, or be amorphous. The clean slab has no moment in rev-vdW-DF2, but r²SCAN+rVV10 has a magnetic state that is 5 meV an atom lower, which isn't used.", "method": "Plane-wave PAW DFT in our DFT code. rev-vdW-DF2 made the structures and vibrations, from starts that learned potentials proposed, and r²SCAN+rVV10, optB88-vdW and RPBE are single points on those structures. optB88-vdW is close kin to rev-vdW-DF2, so their agreement shows little, and RPBE has no dispersion, so it binds large fragments too weakly. A star marks what is adsorbed. Each fragment is alone in its cell on a clean face, where a film that grows is crowded and rough. Energies are electronic, with no zero-point energy unless they say so. The slab is Al64Ti48, with its lowest 64 atoms held, in a cell of 1.83 nm² by 30 Å, with a dipole correction. Its k-mesh is 2×2 shifted for structures and 2×2 shifted for energies, which are extrapolated from a Gaussian smearing of 0.2 eV. Each energy had a search for lower electronic states. rev-vdW-DF2's also tested for a magnet, and the other methods have spin only where it found one. Wavenumbers are with the slab held still, so by the reduced mass the stretch of a bond to one of its atoms is too low, by up to about half where that atom is much the lighter. Reactants and products are each at their lowest found, and apart, from runs that aren't among those timed here. Atoms count as bonded within 1.22 times the sum of their covalent radii plus 0.1 Å, and hollows of different stacking aren't told apart.", "search": "The learned potential PET-MAD began 18 scans and 40 guesses with the bonds half made, and refined the lowest, which it also tried at 24 other places. Another learned potential climbed from 32 copies of the lowest tops. DFT tried 3 of the lowest paths, and a lower one may exist. Moves between sites and conformers are taken to be faster than the step. One calculator jumped between all these structures, which is the likely cause of any warning on its trajectory's energy.", "known_errors": ["Against 15 barriers of small molecules on Ru, Rh, Ir and NiAl, derived from measurements (three are those of functionals that match molecular beams, one of them RPBE), the mean absolute error was 0.41 eV (46% of the mean size) in rev-vdW-DF2, 0.50 (55%) in r²SCAN+rVV10, 0.35 (39%) in optB88-vdW and 0.16 (18%) in RPBE. On average rev-vdW-DF2 put the 7 from the gas 0.56 eV (77%) too low, the 5 splittings on the surface 0.29 eV (31%) too low and the 3 recombinations 0.28 eV (22%) too high. In rev-vdW-DF2, 29 differences between them of over 0.2 eV (0.87 on average) were 58% off, and 86% had the right sign. So rev-vdW-DF2 missed our pass mark (0.2 eV and 25%, with differences under 50% off and 85% right in sign). RPBE met it. Trends between faces are barely tested. No measured case had a halogen, a precursor or a large ligand, or was on Mo or a silicide.", "In all 26 whole reactions that were checked against tabulated enthalpies (of metal halides, carbonyls and RuO₄), all four methods put the way from the gaseous precursor to the film too far uphill, by a mean 1.6 to 1.9 eV a molecule (47% to 57% of the mean size). Their spread doesn't show this error, and how it's shared among the steps is unknown.", "A random 162 steps were searched again on PET-MAD alone, about three times as hard and from another seed. In rev-vdW-DF2 its top was over 0.1 eV lower (about 14% of a typical barrier) in 24, and that much higher in 11. Only 10 of the lower ones were converged saddles that lead to the products, and those were at most 0.5 eV lower.", "As a test of the program alone, VASP made r²SCAN+rVV10 single points on the same structures for 1099 steps of smaller fragments without spin. Its barriers differed from our DFT code's by a mean 0.004 eV (0.6% of their mean size), and by at most 0.03."], "outcome": "On the lowest proposed path DFT couldn't converge this step's saddle, so the barrier is only an estimate, which may be too high or too low. The top is no stationary point: DFT relaxed it with its reacting coordinates held where PET-MAD's path was highest, and with springs on any other bond within the adsorbate that was about to part. ", "reaction_energy_eV": {"rev-vdW-DF2": -0.53, "r²SCAN+rVV10": -0.68, "optB88-vdW": -0.39, "RPBE": -0.05, "range": "0.63 eV, 153% of their mean size (0.29 eV without RPBE)", "signs": "agree"}, "in_rev-vdW-DF2": {"apart": {"Al(C2H5)3I*": "C to 1 Al; I to 1 Al", "TiI3*": "Ti to 4 Al and 1 Ti; I to 1 Al (×3)", "Al(C2H5)2I*": "Al to 3 Al and 1 Ti; C to 1 Al; I to 1 Al", "Ti(C2H5)I3*": "Ti to 4 Al and 1 Ti; C to 1 Al; I to 1 Al (×3)"}, "at_the_top": {"bonds_to_the_slab_Å": {"C9–Al(s)": [2.39], "I23–Al(s)": [3.04], "Ti24–Al(s)": [2.75, 2.98, 3.04, 3.11], "Ti24–Ti(s)": [2.85], "I25–Al(s)": [2.75], "I26–Al(s)": [2.81, 3.1], "I27–Al(s)": [2.72]}, "own_bonds_Å": {"Al1–C2": 1.97, "C2–C5": 1.53, "C9–C12": 1.53, "Al1–C16": 1.96, "C16–C19": 1.54, "Al1–I23": 2.59, "C9–Ti24": 2.31, "C12–Ti24": 2.54, "H15–Ti24": 2.06, "Ti24–I25": 2.9, "Ti24–I26": 3.01, "Ti24–I27": 3.0}, "bader_charge_e": -1.47, "bader_charges_e": {"Al1": 2.13, "C2": -0.68, "C5": 0.04, "C9": -0.58, "C12": -0.03, "C16": -0.7, "C19": 0.03, "I23": -0.74, "Ti24": 1.14, "I25": -0.65, "I26": -0.63, "I27": -0.64}, "work_function_eV": {"clean": 4.27, "with_it": 4.01}, "d_band_centre_of_the_bonded_atoms_when_clean_eV": 1.13, "moment_of_the_cell_μB": 0.23, "largest_move_of_a_slab_atom_Å": 0.17, "wavenumbers_cm-1": "19 20 28 32 36 38 48 63 64 66 71 73 84 85 89 93 97 99 121 133 136 150 158 175 191 222 227 235 240 258 302 324 387 398 519 589 613 654 668 881 899 905 908 933 939 972 997 999 1066 1155 1171 1179 1212 1215 1361 1370 1372 1378 1385 1389 1397 1442 1448 1448 1456 1507 2622 2863 2887 2895 2914 2931 2934 2949 2966 2975 2983 2984 2985 3002 3047", "structure_Å": "Al1 0.00 0.00 4.10; C2 0.25 -0.78 5.89; H3 0.01 0.05 6.58; H4 -0.54 -1.53 6.06; C5 1.63 -1.35 6.24; H6 1.94 -2.16 5.56; H7 1.66 -1.76 7.27; H8 2.42 -0.58 6.17; C9 -0.45 -2.57 2.54; H10 -1.34 -1.93 2.43; H11 0.48 -1.98 2.49; C12 -0.53 -3.39 3.83; H13 -1.46 -3.19 4.38; H14 0.34 -3.24 4.47; H15 -0.56 -4.52 3.70; C16 -1.62 0.78 3.33; H17 -1.61 0.61 2.24; H18 -2.50 0.22 3.71; C19 -1.80 2.28 3.61; H20 -1.88 2.51 4.68; H21 -2.72 2.67 3.13; H22 -0.96 2.87 3.21; I23 2.24 0.86 3.12; Ti24 -0.45 -4.71 1.66; I25 -0.42 -7.33 2.91; I26 -3.33 -4.72 2.52; I27 2.35 -4.60 2.70; Al(s) -0.32 -2.41 0.16; Al(s) 2.01 0.82 0.09; Ti(s) -0.39 -4.89 -1.19; Al(s) -0.50 -7.43 0.16; Al(s) 1.98 -4.04 0.06; Al(s) -2.74 -5.84 0.01; Al(s) -5.01 -4.13 -0.02"}}, "notes": ["Whatever has over nine atoms other than H is in a wider cell than the rest. Each energy is taken against its own cell's clean slab."], "doubts": ["Some of these results are doubtful; see the notes after them."], "notes_on_the_results": {"doubts": ["The top has a moment, but r²SCAN+rVV10 would make the whole slab a magnet. So that method ran without spin, and its energy includes rev-vdW-DF2's change with spin, of -0.00 eV.", "The top has a moment in RPBE that differs from rev-vdW-DF2's by over 2 μB, so that energy may include the slab's own magnetism.", "The top had the program's warning on its electronic state: unconfirmed state."]}, "run_times": ["a search for a fragment's poses with the learned potential PET-MAD (135 atoms): 1,278 s on 16 vCPUs (AMD EPYC).", "a search for a step's saddles with the learned potential PET-MAD (139 atoms): 3,226 s on 16 vCPUs (AMD EPYC).", "rev-vdW-DF2 search for a saddle and its ends in our DFT code, with the learned potential PET-MAD choosing the steps (139 atoms): 5,120 s on 16 vCPUs (AMD EPYC).", "rev-vdW-DF2 relaxation of a slab in our DFT code (112 atoms): 58 s on 16 vCPUs (AMD EPYC).", "rev-vdW-DF2 single point on a slab in our DFT code, with a search for lower electronic states, 4 runs (112 to 139 atoms): 33 to 1,765 s each on 16 vCPUs (AMD EPYC, Intel Xeon).", "r²SCAN+rVV10 single point on a slab in our DFT code, with a search for lower electronic states, 2 runs (112 to 139 atoms): 129 to 358 s each on 16 vCPUs (AMD EPYC, Intel Xeon).", "optB88-vdW single point on a slab in our DFT code, with a search for lower electronic states, 2 runs (112 to 139 atoms): 51 to 872 s each on 16 vCPUs (AMD EPYC).", "RPBE single point on a slab in our DFT code, with a search for lower electronic states, 2 runs (112 to 139 atoms): 94 to 775 s each on 16 vCPUs (AMD EPYC, Intel Xeon).", "searches for saddles and their ends with a learned potential, and not DFT (139 atoms): 34 s on one shared H100.", "rev-vdW-DF2 force constants of an adsorbate by finite differences in our DFT code, 5 runs (139 atoms): 1,899 to 6,893 s each on 16 vCPUs (AMD EPYC, Intel Xeon)."]}